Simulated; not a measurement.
{"formula": "Sc2NiPtC", "space_group": "P4/mmm", "property": "vacancy", "of": {"defect": "Ni vacancy", "charge": 0}, "method": {"name": "r²SCAN supercell, relaxed in a fixed cell", "program": "dft", "known_error": "In 25 pure metals the vacancy's energy was 0.3 eV from the measured one on average and up to 1.1 eV off; no alloy or metallic compound was checked, and of magnetic compounds only two oxides, whose O vacancies were 0.3 and 0.9 eV too high."}, "notes": ["It is in a supercell of 55 atoms that repeats every 9.6 Å.", "In the compound the chemical potential of Ni is at most its element's, and wherever it is lower, the vacancy costs less by as much.", "The values leave out spin–orbit coupling."], "values": {"formation_energy_with_its_atom_put_in_its_element_eV": 1.93, "the_same_with_no_atom_moved_eV": 2.83, "element_as": "ferromagnetic fcc Ni (space group Fm-3m)", "change_of_net_moment_muB": 0.0}, "structure": {"cell": {"a": 4.556, "c": 3.585}, "sites": [["Sc", "2e", 0, 0.5, 0.5], ["Ni", "1a", 0, 0, 0], ["Pt", "1c", 0.5, 0.5, 0], ["C", "1b", 0, 0, 0.5]], "relaxed_in": "r²SCAN", "starting_structure": "a calculated one from the Alexandria database"}, "ground_state": {"method": "r²SCAN", "program": "dft", "energy_above_hull_meV_per_atom": 73, "magnetic_order": "none"}, "notes_on_the_results": {"notes": ["Relaxing moves the nearest atoms: 2 C by 0.23 to 1.16 Å inwards. That counts only the distance from the site, and the whole move is up to 2.18 Å. The distances that shorten by 0.4 Å or more, to under 3.6 Å, are 1 C–C from 3.59 to 1.32 Å, 1 C–Sc from 4.25 to 2.41 Å, 2 C–Sc from 4.25 to 2.76 Å, 1 C–Sc from 4.25 to 3.17 Å, 2 C–Pt from 3.69 to 3.08 Å and 1 C–Ni from 5.38 to 3.15 Å.", "A learned potential (PET-OMat) gave DFT its first guess. It also pushed the atoms around this vacancy to look for other minima, and the lowest that it reached in that way led DFT to the form that counts. Such a search can miss a still lower one. Also relaxed: the same site from its first guess, 0.48 eV higher (its largest move is Pt's 0.17 Å). That comparison is only on the relaxation's coarser k-points."]}, "run_times": {"this_property": ["The learned potential PET-OMat, relaxations of a supercell with a vacancy (54 atoms, 1 defect position): 46 s on 16 vCPUs (AMD EPYC).", "r²SCAN relaxation in a fixed cell, 3 runs (3×3×3 k-mesh): from 50 s (54 atoms, 5 steps) to 2.0 min (55 atoms, 6 steps) on 16 vCPUs, summing to 3.8 min.", "r²SCAN single point, 8 runs: from 27 s (5 atoms, 1,980 k-points) to 6.0 min (54 atoms, 180 k-points) on 16 vCPUs (Intel Xeon), summing to 21 min.", "r²SCAN single point (5 atoms, 297 k-points): 29 s on 4 vCPUs (Intel Xeon).", "Together these used 6.8 vCPU-hours.", "Its runs, timed or not, include those on the perfect crystal, but not any shared ones behind its element's energy."]}}